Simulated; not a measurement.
{"formula": "YbMgSn", "space_group": "P-62m", "property": "relaxed structure and formation energy", "method": {"name": "r²SCAN", "program": "dft", "known_error": "On alloys and other crystals with few anions or none in our tests, it missed measured formation enthalpies by 0.05 eV per atom and volumes by 1.5% on average."}, "notes": ["A learned potential took the relaxation's first steps, and DFT finished it. No distortion of lower symmetry was looked for, except any that an order of spins or orbitals brings, so the crystal may be unstable against one.", "The hull is built from a list of measured and predicted phases of these elements, in the same method. Most of those were relaxed by a learned potential and then loosely by DFT, which in a few left the potential's cell as it was.", "A label such as Sn1 counts that element's sites, in the structure's order.", "The formation energy is relative to fcc Yb, hcp Mg and grey Sn.", "r²SCAN binds trivalent Yb too weakly, by about 0.6 eV for each Yb atom beyond its usual error, and divalent YbCl₂ by 0.4, in our tests against measurement. It also puts Yb's filled 4f levels too high, which narrows the gap of a compound of divalent Yb or closes it. r²SCAN puts grey tin, the reference for Sn, about 0.1 eV per atom too far below white tin, the metal (against the real difference in Mehl et al., arXiv:2010.07168). So a metal's formation energy can be about 0.1 eV too high for each Sn atom, as our fit to measured intermetallics also finds, with a wide scatter. That changes its energy above the hull only where elemental Sn is a competing phase."], "caution": "Some of these results are doubtful; see the notes after them.", "structure": {"cell": {"a": 7.587, "c": 4.664}, "sites": [["Yb", "3f", 0.4259, 0, 0], ["Mg", "3g", 0.754, 0, 0.5], ["Sn", "1a", 0, 0, 0], ["Sn", "2d", "1/3", "2/3", 0.5]], "relaxed_in": "r²SCAN", "before_relaxation": {"source": "a calculated one from the Materials Project", "space_group": "P-62m", "cell": {"a": 7.664, "c": 4.71}, "sites": [["Yb", "3f", 0.4276, 0, 0], ["Mg", "3g", 0.7507, 0, 0.5], ["Sn", "1a", 0, 0, 0], ["Sn", "2d", "1/3", "2/3", 0.5]]}}, "values": {"formation_energy_eV_per_atom": -0.634, "energy_above_hull_meV_per_atom": 0, "cohesive_energy_eV_per_atom": 2.97, "band_gap_eV": 0.0, "states_at_fermi_level_per_eV_per_atom": 0.16, "unenhanced_sommerfeld_coefficient_mJ_per_K2_per_mol_of_atoms": 0.38, "density_g_per_cm3": 6.77, "volume_Å3_per_atom": 25.83, "magnetic_order": "none", "formation_energy_with_spin_orbit_eV_per_atom": -0.628, "band_gap_with_spin_orbit_eV": 0.0, "states_at_fermi_level_with_spin_orbit_per_eV_per_atom": null, "dimensions_of_bonding": 3, "is_polar": false, "nearest_neighbours_Å": {"Mg–Sn": 2.92, "Yb–Sn": 3.23}, "neighbours": {"Yb": "5 Sn (1 at 3.23 and 4 at 3.25 Å), 6 Mg (2 at 3.41 and 4 at 3.65 Å) and 4 Yb at 3.92 Å", "Mg": "4 Sn (2 at 2.92 and 2 at 2.99 Å), 2 Mg at 3.23 Å and 6 Yb (2 at 3.41 and 4 at 3.65 Å)", "Sn1": "6 Mg at 2.99 Å and 3 Yb at 3.23 Å", "Sn2": "3 Mg at 2.92 Å and 6 Yb at 3.25 Å"}, "lowest_mixture_of_other_formulas": [{"formula": "Yb4MgSn3", "space_group": "I4/mcm", "share_of_atoms": 0.667, "formation_energy_eV_per_atom": -0.736, "structure_is_by_analogy": true}, {"formula": "Mg2Sn", "space_group": "Fm-3m", "share_of_atoms": 0.25, "formation_energy_eV_per_atom": -0.26, "structure_is_from": "the Materials Project"}, {"formula": "Mg", "share_of_atoms": 0.083}], "energy_above_that_mixture_meV_per_atom": -79}, "measured": ["Measurements find no magnetic order, by neutron diffraction, on a powder (Lemoine et al., Journal of Magnetism and Magnetic Materials, 2011)."], "notes_on_the_results": {"notes": ["The values with spin–orbit coupling rest on a further run, with no atom moved. All the others leave it out. The states vary steeply with energy near the Fermi level, so their average can be far from the density at that level itself.", "The states at the Fermi level are averaged over about 0.1 eV. Its bands overlap so little that this average may be what gives it most of them, so they and the Sommerfeld coefficient are only rough.", "Learned potentials relaxed some other structures of this formula and put them higher, and DFT didn't calculate them, so one may still be lower. The nearest are in space groups Pnma and P6_3mc, and are estimated to lie about 15 and 40 meV per atom higher.", "The relaxed crystal is itself among the listed phases, one from the Materials Project, and the Materials Project or the COD lists a sample in its space group.", "No lower state came from starting with parallel spins.", "It has no gap, as the valence and conduction bands overlap, by at least 0.18 eV.", "With spin–orbit coupling it has no gap, as the valence and conduction bands overlap by at least 0.18 eV. Without it there is none, as they overlap by at least 0.18 eV. The two overlaps come from different k-points, so a change in them needn't all be the coupling's.", "Its bands, in r²SCAN, touch or overlap only slightly, and that functional can close a real gap."]}, "run_times": {"relaxation_and_ground_state": ["r²SCAN single point, 5 runs (9 atoms): from 19 s (200 k-points, light settings) to 94 s (200 k-points, spin-polarised, light settings) on 4 vCPUs (AMD EPYC), summing to 4.4 min.", "r²SCAN relaxation (9 atoms, 200 k-points, 5 steps): 1.9 min on 4 vCPUs (AMD EPYC).", "r²SCAN single point with band energies, 2 runs (9 atoms, 243 k-points): 34 s (bands at 108 k-points) and 42 s (bands at 297 k-points) on 16 vCPUs (AMD EPYC).", "r²SCAN single point with band energies (9 atoms, 243 k-points, bands at 6 k-points): 30 s on 4 vCPUs (AMD EPYC).", "r²SCAN single point with density of states (9 atoms, 112 k-points, 896-point k-mesh for the density of states): 64 s on 4 vCPUs (AMD EPYC).", "r²SCAN+SOC single point with density of states (9 atoms, 112 k-points, 896-point k-mesh for the density of states): 2.6 min on 16 vCPUs (AMD EPYC).", "r²SCAN+SOC single point with band energies (9 atoms, 112 k-points, bands at 9 k-points): 56 s on 16 vCPUs (AMD EPYC).", "Together these used 1.8 vCPU-hours."]}}